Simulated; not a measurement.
{"formula": "Cd(OH)2", "space_group": "Cm", "property": "effective masses", "method": {"name": "r²SCAN without spin–orbit coupling or phonons, as the bare bands' conductivity masses, averaged over each edge's carriers at 300 K", "program": "The DFT code and BoltzTraP2 26.3.1", "known_error": "In our tests against HSE06 with spin–orbit coupling, r²SCAN's mean masses were 8% off for the electrons of 12 semiconductors and 13% off for the holes of nine, which were mostly too light."}, "notes": ["A carrier's mass is the harmonic mean over directions.", "The distance to the next band is the least at one k-point, among the states within 0.1 eV of the edge.", "Coordinates of k are in the reciprocal axes of the conventional cell.", "The remaining notes are on the crystal's structure and ground state.", "The gap of an oxide of Zn, Cd, In or tetravalent Sn in r²SCAN is often half the real one."], "caution": "The crystal's structure or ground state is in some doubt; see the notes after the results.", "values": {"electron_mass_mₑ": 0.34, "electron_masses_by_direction_mₑ": {"along c": 0.33, "along b": 0.34, "normal to the bc plane": 0.34}, "electron_density_of_states_mass_mₑ": 0.33, "effective_density_of_conduction_states_at_300_K_per_cm3": 4.8e+18, "conduction_bottom_at": "Γ", "distance_to_the_next_conduction_band_eV": 4.45, "hole_mass_mₑ": 2.6, "hole_masses_by_direction_mₑ": {"at 2° from c": 1.3, "at 2° from the normal to the bc plane": 4.1, "along b": 6.3}, "hole_density_of_states_mass_mₑ": 7.5, "effective_density_of_valence_states_at_300_K_per_cm3": 5.2e+20, "valence_top_at": "zone-boundary point k = (0, 1, 0)", "distance_to_the_next_valence_band_eV": 0.0}, "structure": {"cell": {"a": 6.721, "b": 10.226, "c": 3.428, "beta": 122.06}, "sites": [["Cd", "4b", 0, 0.1529, 0], ["O", "2a", 0.1119, 0, 0.6022], ["O", "2a", 0.688, 0, 0.6288], ["O", "4b", 0.3821, 0.2194, 0.3792], ["H", "2a", 0.2813, 0, 0.7776], ["H", "2a", 0.6747, 0, 0.3335], ["H", "4b", 0.4813, 0.141, 0.4766]], "relaxed_in": "r²SCAN", "starting_structure": "a calculated one from the Materials Project"}, "ground_state": {"method": "r²SCAN", "program": "dft", "energy_above_hull_meV_per_atom": 0, "magnetic_order": "none"}, "notes_on_the_results": {"notes": ["The remaining notes are on the crystal's structure and ground state.", "The crystal's relaxation moved far from the starting structure."]}, "run_times": {"this_property": ["r²SCAN single point with band energies, 2 runs (10 atoms, 96 k-points): 8 s (bands at 1 k-point) and 15 s (bands at 153 k-points) on 4 vCPUs (AMD EPYC).", "r²SCAN single point with band energies, 4 runs (10 atoms, 96 k-points): from 7 s (bands at 301 k-points) to 11 s (bands at 320 k-points) on 16 vCPUs (AMD EPYC), summing to 35 s.", "BoltzTraP2, band interpolation and Boltzmann transport (10 atoms, 4 bands, 673 irreducible k-points): 11 s on 4 vCPUs (Intel Xeon).", "Together these used 12 vCPU-minutes."]}}